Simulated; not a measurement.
{"formula": "RbNbO(SO4)2", "space_group": "Pnma", "property": "large polarons", "method": {"name": "r²SCAN, by Fröhlich's model and Feynman's solution of it, from the band masses, the Born charges and the vibrations at Γ", "program": "dft", "known_error": "In our tests on six simple semiconductors and halides, the electrons' coupling lay within 20% of the value that follows from measurements in five (listed by Devreese, arXiv:cond-mat/0004497) and was half of it in CuCl (whose measured phonon we took from memory), and holes, edges of d or f bands and compounds of Pb, Bi or Po weren't tested."}, "notes": ["Masses are in electron masses, at the polar phonons' energy from each band edge, and α is the Fröhlich coupling. The model leaves out short-range forces, which can trap a carrier whatever its α.", "Here k is in the reciprocal vectors of the cell that is given.", "The remaining notes are on the crystal's structure and ground state.", "In a wide-gap oxide of Ti, V, Nb, Ta, Mo or W, the gap in r²SCAN is typically 0 to 15% below the measured edge of absorption, by our tests."], "caution": "Some of these results are doubtful; see the notes after them.", "values": {"electron_frohlich_coupling": null, "electron_polaron_binding_meV": null, "electron_polaron_mass_m_e": null, "hole_frohlich_coupling": null, "hole_polaron_binding_meV": null, "hole_polaron_mass_m_e": null, "mean_longitudinal_polar_phonon_meV": null}, "structure": {"cell": {"a": 17.075, "b": 5.207, "c": 8.861}, "sites": [["Rb", "4c", 0.0632, 0.25, 0.1612], ["Nb", "4c", 0.3095, 0.25, 0.0735], ["S", "4c", 0.0666, 0.25, 0.626], ["S", "4c", 0.3072, 0.25, 0.4734], ["O", "4c", 0.0074, 0.25, 0.7417], ["O", "4c", 0.0417, 0.25, 0.4716], ["O", "4c", 0.2684, 0.25, 0.3266], ["O", "4c", 0.338, 0.25, 0.8907], ["O", "4c", 0.3915, 0.25, 0.4709], ["O", "8d", 0.1209, 0.0227, 0.6563], ["O", "8d", 0.2205, 0.5189, 0.0616]], "relaxed_in": "r²SCAN", "starting_structure": "a calculated one from the Materials Project"}, "ground_state": {"method": "r²SCAN", "program": "dft", "energy_above_hull_meV_per_atom": 0, "magnetic_order": "none"}, "notes_on_the_results": {"notes": ["A vibration at Γ is imaginary, at 33i cm⁻¹, so the crystal would distort. That vibration's kinetic energy is 93% O.", "ε∞ is 2.70. What follows is for the undistorted crystal, and leaves out any vibration that stays imaginary with the long wave's own field. By the others, 1/ε∞ − 1/ε₀, as a mean over directions, is 0.248. The longitudinal polar modes that screen most lie between 9 and 144 meV. One mean stands for them only roughly. Of all this, only ε∞ counts as a value.", "Electrons, at Γ: their bands are flat in some direction, so they have no mass, and the model doesn't apply.", "Holes, at a point near k = (0, 0.17, 0): the conductivity mass is 19, and α uses ⟨√m⟩² = 25, over 2 bands. Summed over the polar modes, α is 25.93, and with a mean phonon of 43 meV the length √(ħ/2mω) is 1.9 Å. The polaron is bound by 3160 meV, and its mass is 310000. With the band's anisotropy, the coupling is taken to add to the polaron's mass as α = 30.38 would in a round band. The bands' mixing, which is left out, would make the polaron heavier. By direction and band, the masses run from about 12 to 150 or more, so one mass stands for them only roughly. The polaron's binding and mass are unsure, since so strongly coupled a carrier may well trap itself and hop, which a large polaron's model doesn't describe. None of these numbers for the holes counts as a value, since the crystal would distort."]}, "run_times": {"this_property": ["r²SCAN DFPT Γ-point phonons, permittivity and Born charges with their ground state (52 atoms, 12 k-points, further k-points of its own for the field's response): 2.7 min on 16 vCPUs (AMD EPYC).", "r²SCAN single point with band energies, 2 runs (52 atoms, 12 k-points): 24 s (bands at 56 k-points) and 97 s (bands at 99 k-points) on 16 vCPUs.", "r²SCAN single point with band energies (52 atoms, 12 k-points, bands at 1 k-point): 37 s on 4 vCPUs (Intel Xeon).", "Together these used 78 vCPU-minutes."]}}